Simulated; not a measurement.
{"formula": "CrNiRhIr", "space_group": "Pmm2", "property": "plasma frequency and Fermi velocity", "method": {"name": "r²SCAN", "program": "The DFT code and BoltzTraP2 26.3.1", "known_error": "In our tests on 28 metals, its plasma frequencies missed the measured ones by 13% in the median and were mostly too high, most of all in the magnets Fe and FeSn, at 1.7 and 2.6 times the measured."}, "notes": ["BoltzTraP2 interpolated the bands from 1558 irreducible k-points. The sums over the Fermi surface are at 300 K, without spin–orbit coupling. The plasma frequency is Drude's, unscreened. All electrons are taken to have one mean free path λ, which isn't calculated. Correlations that make electrons heavier are left out.", "These are the figures of the magnetic order that is given, and can change much with that order.", "The remaining notes are on the crystal's structure and ground state.", "r²SCAN puts the magnetic metals Cr, Fe and Co too low in energy beside many of their compounds, so one that has been made can seem unstable, most of all where that element is among its competing phases.", "r²SCAN can give a metal moments that are too large, or that the real one lacks, and can choose the wrong order."], "caution": "The crystal's structure or ground state is in some doubt; see the notes after the results.", "values": {"plasma_frequency_eV": 5.9, "rms_fermi_velocity_1e5_m_per_s": 4.26, "resistivity_times_mean_free_path_1e-16_ohm_m2": 6.58, "lowest_plasma_frequency_eV": 5.42, "highest_plasma_frequency_eV": 6.65, "resistivity_times_mean_free_path_along_best_axis_1e-16_ohm_m2": 5.43, "resistivity_times_mean_free_path_along_worst_axis_1e-16_ohm_m2": 7.53, "spin_polarisation_of_current_percent": 28}, "structure": {"cell": {"a": 2.706, "b": 3.564, "c": 5.349}, "sites": [["Cr", "1a", 0, 0, 0], ["Ni", "1a", 0, 0, 0.4957], ["Rh", "1d", 0.5, 0.5, 0.7412], ["Ir", "1d", 0.5, 0.5, 0.2485]], "relaxed_in": "r²SCAN", "starting_structure": "a calculated one from the Alexandria database"}, "ground_state": {"method": "r²SCAN", "program": "dft", "energy_above_hull_meV_per_atom": 77, "magnetic_order": "ferrimagnetic", "kind_of_order_is_decided_in_this_method": false}, "notes_on_the_results": {"notes": ["The plasma frequency is 6.65 eV along a, 5.54 along c and 5.42 along b, with a root mean square of 5.90.", "The resistivity times λ is 5.43 × 10⁻¹⁶ Ω m² along a, 7.21 along c and 7.53 along b, with a harmonic mean of 6.58.", "The mean plasma frequency is 4.71 eV for the majority spin and 3.55 eV for the minority spin, which add in squares. In these sums the two spins have 0.75 and 0.20 states per eV and atom, with root-mean-square velocities of 3.83 and 5.56 × 10⁵ m/s. With one relaxation time, the current's spin polarisation is 28%, in favour of the majority spin.", "The remaining notes are on the crystal's structure and ground state.", "The magnetic order is undecided, since the lowest states are too close to rank with confidence."]}, "run_times": {"this_property": ["r²SCAN single point with band energies, 6 runs (4 atoms, 4,608 k-points, spin-polarised): from 28 s (bands at 230 k-points) to 49 s (bands at 320 k-points) on 16 vCPUs (Intel Xeon), summing to 4.1 min.", "BoltzTraP2, band interpolation and Boltzmann transport, 3 runs (4 atoms, 15 bands): from 12 s (230 irreducible k-points) to 28 s (1,558 irreducible k-points) on 4 vCPUs (AMD EPYC), summing to 53 s.", "Together these used 69 vCPU-minutes."]}}